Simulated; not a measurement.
{"formula": "Ba2UCmO6", "space_group": "Fm-3m", "property": "refractive index and optical absorption", "method": {"name": "r²SCAN+U by independent particles, moved to HSE06's gap, without excitons, local fields, phonons or spin–orbit coupling", "program": "dft", "known_error": "We have no test on magnets, and in our tests on 54 other crystals with direct gaps over 1.2 eV, it missed the refractive index measured below the gap by 3% on average."}, "notes": ["Spin–orbit coupling, which is left out, splits a partly filled f shell, and may change the gap and this spectrum markedly.", "The onsets share the error of HSE06's gap. We have no test on such magnets, and in our tests on four magnetic dioxides of actinides HSE06 missed the measured gap by 0.3 eV on average.", "The remaining notes are on the crystal's structure and ground state.", "Nearly all the compounds of Cm from which the hull is built are copies of like elements' compounds, so a missing competing phase is likelier than usual.", "The ground state's moments on uranium are the spins alone, without the orbital moments that spin–orbit coupling brings. The real moments on uranium, and their order, may be quite different, or they may vanish.", "In our tests on UO₂, CeO₂ and CeF₃, the gap in r²SCAN+U was about 1 to 3 eV too narrow (against the measured gaps in Chen and Kaltsoyannis, J. Phys. Chem. C 126, 11426, 2022; Lukens et al., Chemical Science, 2023; and Itoh et al., Journal of Luminescence, 2009).", "With spin–orbit coupling a gap in r²SCAN+U is usually too narrow, so it needn't be nearer the real one than the gap without.", "r²SCAN+U can choose the wrong magnetic order, or give one to a crystal that really has none."], "caution": "The crystal's structure or ground state is in some doubt; see the notes after the results.", "values": {"refractive_index_at_long_wavelengths": 2.06, "electronic_permittivity": 4.23, "refractive_index_at_589_nm": 2.11, "abbe_number": 25, "onset_of_direct_absorption_at_1_per_μm_eV": 4.2, "onset_above_band_gap_eV": 0.31, "onset_of_direct_absorption_at_10_per_μm_eV": 4.27, "direct_absorption_at_589_nm_per_μm": 0, "efficiency_of_an_ideal_solar_cell_0.5_μm_thick_by_direct_absorption_percent": 0.0}, "structure": {"cell": {"a": 8.878}, "sites": [["Ba", "8c", 0.25, 0.25, 0.25], ["U", "4a", 0, 0, 0], ["Cm", "4b", 0.5, 0.5, 0.5], ["O", "24e", 0.2416, 0, 0]], "relaxed_in": "r²SCAN+U (U = 1 eV on uranium)", "starting_structure": "a guess, made by putting other elements into another crystal's structure, with its cell estimated from like compounds, by learned potentials and a fit to DFT's volumes"}, "ground_state": {"method": "r²SCAN+U", "program": "dft", "energy_above_hull_meV_per_atom": 0, "magnetic_order": "ferromagnetic"}, "notes_on_the_results": {"notes": ["Every transition is moved up by 1.13 eV, which makes the least direct gap 3.90 eV, as in HSE06. That is also its band gap, to within 0.02 eV.", "The transition across r²SCAN+U's least direct gap, at L, is forbidden or nearly so: its Kane energy 2|p|²/m is under 0.01 eV. The first transition at that point whose mean Kane energy is 1 eV or more lies 0.76 eV higher.", "Direct absorption that is under 1 per μm, but can still matter in a thick piece, begins at the least direct gap of 3.90 eV.", "Up to 11 eV, the mean ε₂, smoothed by 0.1 eV, has peaks of 4.8 at 4.6 eV, 4.0 at 6.5 eV and 7.8 at 8.4 eV.", "In a magnet one shift for all transitions is crude, and those within an ion's own shell, which colour many such crystals, are missing. With uranium and Cm, spin–orbit coupling could lower the edge by anything from almost nothing to about 1.2 eV, and no value from this spectrum is corrected for that. If p, d or f levels of uranium and Cm form a band edge, spin–orbit coupling mixes them, which can brighten a weak or forbidden transition, though not one that parity forbids. r²SCAN+U misplaces the f levels of uranium and Cm, so the transitions from or to them are unreliable.", "The remaining notes are on the crystal's structure and ground state.", "One compound that might be among its lowest competing phases, Ba₁₇U₁₁O₄₂ (from the Materials Project, space group P-1, with 70 atoms in its primitive cell), went uncalculated, so the energy above the hull may be too low."]}, "run_times": {"this_property": ["HSE06 single point with band energies, 2 runs (10 atoms, 4×4×4 k-mesh, bands at 1 k-point, spin-polarised): 75 to 84 s each on 16 vCPUs (Intel Xeon).", "PBEsol+U single point, 2 runs (10 atoms, 16 k-points, spin-polarised): 4 to 6 s each on 4 vCPUs.", "PBEsol+U search for the lowest filling of the orbitals (10 atoms, 16 k-points, spin-polarised, light settings): 47 s on 4 vCPUs (Intel Xeon).", "r²SCAN+U single point with independent-particle optics, 2 runs (10 atoms, 6×6×6 k-mesh, spin-polarised): 25 s (1 k-point for the optics, 52 empty bands) and 3.3 min (70 empty bands, k·p interpolation between the k-points) on 4 vCPUs (AMD EPYC).", "Together these used 61 vCPU-minutes."]}}